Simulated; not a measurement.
{"formula": "LaNiNpO6", "space_group": "P-31c", "property": "Mössbauer parameters", "of": {"nucleus": "237Np"}, "method": {"name": "r²SCAN", "program": "dft", "known_error": "In our tests its isomer shifts missed 6 measured ones by 6 mm/s on average, of a range of 92."}, "notes": ["The parameters are for atoms at rest. They are calculated with harder PAW data than usual. Velocities are for the γ ray of 59.54 keV. They are calculated without the U, on the structure and in the magnetic order that r²SCAN+U gave. The coupling is eQVzz, for the ground level's tabulated quadrupole moment Q of +3886 mb (Stone, IAEA, INDC(NDS)-0833, 2021).", "The isomer shift is against NpAl₂, from the density at the nucleus by a straight line that is fitted to the measured shifts of 6 sites. So few sites, of which only one is in a metal, make the known error itself unsure. The one of Np(VI) was missed by 16 mm/s when it was left out of the fit. We haven't compared this nucleus's calculated couplings with measured ones.", "Spin–orbit coupling is left out, which can move the gradients at and beside Np. In our tests it moved some heavy elements' by next to nothing, and Bi's in Bi₂Se₃ by over half.", "The gradients are those of the magnetic state, whose order, uneven filling of the orbitals or slight distortion can give a site a gradient or an asymmetry that the structure's symmetry forbids.", "The remaining notes are on the crystal's structure and ground state.", "In our tests on oxides of divalent Mn or Ni, the gap in r²SCAN with a U was mostly too narrow, by up to 1.8 eV.", "With spin–orbit coupling a gap in r²SCAN+U is usually too narrow, so it needn't be nearer the real one than the gap without.", "r²SCAN+U can choose the wrong magnetic order, or give one to a crystal that really has none."], "caution": "The crystal's structure or ground state is in some doubt; see the notes after the results.", "structure": {"cell": {"a": 5.296, "c": 10.607}, "sites": [["La", "2b", 0, 0, 0], ["Ni", "2c", "1/3", "2/3", 0.25], ["Np", "2d", "2/3", "1/3", 0.25], ["O", "12i", 0.008, 0.3641, 0.6432]], "relaxed_in": "r²SCAN+U (U = 2.4 eV on Ni and 1 eV on Np)", "starting_structure": "a calculated one from the Alexandria database"}, "values": {"sites": {"Np": {"isomer_shift_mm_per_s": -82, "quadrupole_coupling_mm_per_s": null}}}, "ground_state": {"method": "r²SCAN+U", "program": "dft", "energy_above_hull_meV_per_atom": 59, "magnetic_order": "antiferromagnetic", "kind_of_order_is_decided_in_this_method": false}, "notes_on_the_results": {"notes": ["At Np the calculation gives a quadrupole coupling eQVzz of +11.57 mm/s, from Vzz = +5.91 along c and η = 0, with Vzz in 10²¹ V/m².", "No quadrupole coupling is given as a value, since the f shell may be partly filled, and this calculation can't be relied on for which of its orbitals are filled.", "No hyperfine field is given, since at Np it usually comes mostly from the 5f electrons' orbital moment, which needs spin–orbit coupling.", "The remaining notes are on the crystal's structure and ground state.", "The magnetic order is undecided, since the lowest states are too close to rank with confidence."]}, "run_times": {"this_property": ["r²SCAN single point (18 atoms, 48 k-points, spin-polarised): 81 s on 4 vCPUs (Intel Xeon).", "r²SCAN single point (18 atoms, 196 k-points, spin-polarised): 59 s on 16 vCPUs (Intel Xeon).", "r²SCAN single point with electric field gradients (18 atoms, 196 k-points, spin-polarised, 800 eV cutoff): 70 s on 16 vCPUs (Intel Xeon).", "Together these used 40 vCPU-minutes."]}}